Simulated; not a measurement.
{"formula": "Ca8IrBi2", "space_group": "C2/m", "property": "relaxed structure and formation energy", "method": {"name": "r²SCAN", "program": "dft", "known_error": "On alloys and other crystals with few anions or none in our tests, it missed measured formation enthalpies by 0.05 eV per atom and volumes by 1.5% on average. Its competing phases and elements may have used any of our builds. Put on one zero, their energies agreed within 0.13 meV per atom in nine of ten, but about one magnetic run in fifty ended in another state."}, "notes": ["A learned potential took the relaxation's first steps, and DFT finished it. No distortion of lower symmetry was looked for, except any that an order of spins or orbitals brings, so the crystal may be unstable against one.", "The values with spin–orbit coupling rest on a further run, with no atom moved and the spins started along c. All the others leave it out. In our tests on four compounds of Pb, formation energies lay 0.12 eV per atom below measured enthalpies on average without the coupling, and 0.03 below with it.", "The hull is built from a list of measured and predicted phases of these elements, in the same method. Most of those were relaxed by a learned potential and then loosely by DFT, which in a few left the potential's cell as it was.", "In our tests the cohesive energies of 22 transition metals missed by 0.4 eV per atom on average, and a compound carries its elements' errors in proportion.", "Without spin–orbit coupling, which lowers free atoms of Tl, Pb, Bi and Po, the cohesive energy is too high.", "The states at the Fermi level are averaged over about 0.1 eV.", "A label such as Ca1 counts that element's sites, in the structure's order.", "The formation energy is relative to fcc Ca, fcc Ir and rhombohedral Bi.", "Our list of phases has no other structure of this formula, so none was compared.", "r²SCAN can give a metal moments that are too large, or that the real one lacks, and can choose the wrong order."], "caution": "Some of these results are doubtful; see the notes after them.", "values": {"formation_energy_eV_per_atom": -0.533, "energy_above_hull_meV_per_atom": 101, "cohesive_energy_eV_per_atom": 3.11, "band_gap_eV": 0.0, "states_at_fermi_level_per_eV_per_atom": 0.38, "unenhanced_sommerfeld_coefficient_mJ_per_K2_per_mol_of_atoms": 0.89, "density_g_per_cm3": 4.37, "volume_Å3_per_atom": 32.13, "magnetic_order": "ferromagnetic", "kind_of_order_is_decided_in_this_method": false, "net_moment_μB_per_formula_unit": 1.36, "formation_energy_with_spin_orbit_eV_per_atom": -0.512, "band_gap_with_spin_orbit_eV": 0.0, "states_at_fermi_level_with_spin_orbit_per_eV_per_atom": 0.39, "dimensions_of_bonding": 3, "is_polar": false, "nearest_neighbours_Å": {"Ca–Ir": 2.9, "Ca–Bi": 3.28}, "neighbours": {"Ca1": "1 Ir at 2.95 Å, 8 Ca at 3.50 to 3.95 Å and 2 Bi at 3.65 Å", "Ca2": "1 Ir at 2.90 Å, 3 Bi (2 at 3.31 and 1 at 3.58 Å) and 7 Ca at 3.45 to 3.87 Å", "Ca3": "4 Bi (1 at 3.28, 2 at 3.33 and 1 at 3.85 Å) and 8 Ca at 3.55 to 3.95 Å", "Ca4": "2 Ir at 3.03 Å, 5 Ca (1 at 3.14, 2 at 3.45 and 2 at 3.50 Å) and 1 Bi at 3.38 Å", "Ir": "8 Ca (2 at 2.90, 2 at 2.95 and 4 at 3.03 Å) [cube]", "Bi": "10 Ca at 3.28 to 3.85 Å"}, "lowest_mixture_of_other_formulas": [{"formula": "Ca2Bi", "space_group": "I4/mmm", "share_of_atoms": 0.545, "formation_energy_eV_per_atom": -0.932, "structure_is_from": "the Materials Project"}, {"formula": "Ca4Ir", "space_group": "I4_1/amd", "share_of_atoms": 0.455, "formation_energy_eV_per_atom": -0.276, "structure_is_by_analogy": true}], "energy_above_that_mixture_meV_per_atom": 101}, "structure": {"cell": {"a": 20.191, "b": 5.187, "c": 7.024, "beta": 106.05}, "sites": [["Ca", "4i", 0.0849, 0, 0.4151], ["Ca", "4i", 0.1404, 0, 0.9679], ["Ca", "4i", 0.2837, 0, 0.6979], ["Ca", "4i", 0.4741, 0, 0.1912], ["Ir", "2a", 0, 0, 0], ["Bi", "4i", 0.3157, 0, 0.2643]], "relaxed_in": "r²SCAN", "before_relaxation": {"source": "a calculated one from the Alexandria database", "space_group": "C2/m", "cell": {"a": 19.36, "b": 5.358, "c": 7.174, "beta": 107.16}, "sites": [["Ca", "4i", 0.0873, 0, 0.4068], ["Ca", "4i", 0.1402, 0, 0.9439], ["Ca", "4i", 0.2948, 0, 0.7187], ["Ca", "4i", 0.4784, 0, 0.1977], ["Ir", "2a", 0, 0, 0], ["Bi", "4i", 0.3104, 0, 0.2788]]}}, "notes_on_the_results": {"notes": ["The magnetic order is undecided, since a rougher run with opposed spins, which are slight within the atomic spheres, ended near or below parallel spins and wasn't followed up."]}, "run_times": {"relaxation_and_ground_state": ["The learned potential PET-MAD, first guess at the structure, which DFT may not use (11 atoms): 10 s on 4 vCPUs (Intel Xeon).", "r²SCAN single point, 2 runs (11 atoms): 30 s (120 k-points, light settings) and 48 s (36 k-points, spin-polarised) on 4 vCPUs (Intel Xeon).", "r²SCAN single point, 10 runs: from 7 s (11 atoms, 280 k-points) to 28 s (22 atoms, 60 k-points, spin-polarised, light settings) on 16 vCPUs (AMD EPYC), summing to 2.7 min.", "r²SCAN relaxation, 2 runs (11 atoms, 120 k-points): 23 s (7 steps) and 39 s (spin-polarised, 9 steps) on 16 vCPUs (AMD EPYC).", "r²SCAN single point with band energies (11 atoms, 280 k-points, bands at 180 k-points, spin-polarised): 33 s on 16 vCPUs (AMD EPYC).", "r²SCAN single point with density of states (11 atoms, 64 k-points, 512-point k-mesh for the density of states, spin-polarised): 14 s on 16 vCPUs (AMD EPYC).", "r²SCAN+SOC single point with density of states (11 atoms, 64 k-points, 512-point k-mesh for the density of states): 69 s on 16 vCPUs (AMD EPYC).", "Together these used 96 vCPU-minutes."]}}